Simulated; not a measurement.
{"formula": "TiMn2AlC2", "space_group": "P6_3/mmc", "property": "relaxed structure and formation energy", "method": {"name": "r²SCAN", "program": "dft", "known_error": "On magnetic metals in our tests, it missed measured formation enthalpies by 0.08 eV per atom and volumes by 2% on average. Its competing phases and elements may have used any of our builds. Put on one zero, their energies agreed within 0.13 meV per atom in nine of ten, but about one magnetic run in fifty ended in another state."}, "notes": ["A learned potential took the relaxation's first steps, and DFT finished it. No distortion of lower symmetry was looked for, except any that an order of spins or orbitals brings, so the crystal may be unstable against one.", "The hull is built from a list of measured and predicted phases of these elements, in the same method. Most of those were relaxed by a learned potential and then loosely by DFT, which in a few left the potential's cell as it was.", "In our tests the cohesive energies of 22 transition metals missed by 0.4 eV per atom on average, and a compound carries its elements' errors in proportion.", "The states at the Fermi level are averaged over about 0.1 eV.", "Our list of phases has no other structure of this formula, so none was compared.", "r²SCAN can give a metal moments that are too large, or that the real one lacks, and can choose the wrong order."], "values": {"formation_energy_eV_per_atom": -0.455, "energy_above_hull_meV_per_atom": 7, "cohesive_energy_eV_per_atom": 5.45, "band_gap_eV": 0.0, "states_at_fermi_level_per_eV_per_atom": 0.42, "unenhanced_sommerfeld_coefficient_mJ_per_K2_per_mol_of_atoms": 0.98, "density_g_per_cm3": 5.28, "volume_Å3_per_atom": 10.94, "magnetic_order": "antiferromagnetic", "kind_of_order_is_decided_in_this_method": true, "net_moment_μB_per_formula_unit": 0.0, "dimensions_of_bonding": 3, "is_polar": false, "nearest_neighbours_Å": {"Mn–C": 1.94, "Ti–C": 2.16, "Mn–Al": 2.71}, "neighbours": {"Ti": "6 C at 2.16 Å, 6 Mn at 2.86 Å and 6 Ti at 2.93 Å [TiC₆ octahedron, angles 85 to 95°]", "Mn": "3 C at 1.94 Å, 3 Al at 2.71 Å, 3 Ti at 2.86 Å and 6 Mn at 2.93 Å", "Al": "6 Mn at 2.71 Å and 6 Al at 2.93 Å [anticuboctahedron]", "C": "3 Mn at 1.94 Å and 3 Ti at 2.16 Å [CMn₃Ti₃ octahedron, angles 85 to 98°]"}, "lowest_mixture_of_other_formulas": [{"formula": "Mn2AlC", "space_group": "P6_3/mmc", "share_of_atoms": 0.667, "formation_energy_eV_per_atom": -0.203, "structure_is_by_analogy": true}, {"formula": "TiC", "space_group": "Fm-3m", "share_of_atoms": 0.333, "formation_energy_eV_per_atom": -0.98, "structure_is_from": "the Materials Project"}], "energy_above_that_mixture_meV_per_atom": 7}, "structure": {"cell": {"a": 2.93, "c": 17.662}, "sites": [["Ti", "2a", 0, 0, 0], ["Mn", "4f", "1/3", "2/3", 0.1305], ["Al", "2b", 0, 0, 0.25], ["C", "4f", "1/3", "2/3", 0.5762]], "relaxed_in": "r²SCAN", "before_relaxation": {"source": "a calculated one, made by putting other elements into a structure from the Materials Project or the Crystallography Open Database and relaxing it with the learned potential PET-OMat", "space_group": "P6_3/mmc", "cell": {"a": 2.92, "c": 17.651}, "sites": [["Ti", "2a", 0, 0, 0], ["Mn", "4f", "1/3", "2/3", 0.1302], ["Al", "2b", 0, 0, 0.25], ["C", "4f", "1/3", "2/3", 0.5767]]}}, "notes_on_the_results": {"notes": ["Through its 6 C, Ti shares edges with 6 Ti and 6 Mn, and corners with 6 Mn. Through its 3 C, Mn shares edges with 3 Ti, and corners with 3 Ti and 6 Mn (Mn–C–Mn 98°). That count leaves out Al.", "The formation energy is relative to ω-Ti (lower in r²SCAN than its usual form), antiferromagnetic δ-Mn (lower in r²SCAN than its usual form), fcc Al and graphite."]}, "run_times": {"relaxation_and_ground_state": ["r²SCAN single point, 10 runs (12 atoms): from 8 s (507 k-points, light settings) to 21 s (507 k-points, spin-polarised, light settings) on 4 vCPUs (AMD EPYC), summing to 2.5 min.", "r²SCAN single point, 10 runs (spin-polarised): from 6 s (12 atoms, 507 k-points, light settings) to 23 s (24 atoms, 294 k-points, light settings) on 16 vCPUs (AMD EPYC), summing to 2.3 min.", "r²SCAN relaxation, 3 runs (spin-polarised): from 12 s (12 atoms, 507 k-points, 5 steps) to 23 s (24 atoms, 168 k-points, 6 steps) on 16 vCPUs (AMD EPYC), summing to 50 s.", "r²SCAN single point with band energies (12 atoms, 867 k-points, bands at 203 k-points, spin-polarised): 16 s on 16 vCPUs (AMD EPYC).", "Together these used 65 vCPU-minutes."]}}